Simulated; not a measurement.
{"formula": "SrCuP2O7", "space_group": "P2_1/c", "property": "electric field gradients and quadrupole couplings", "method": {"name": "r²SCAN", "program": "dft", "known_error": "In our tests on 74 crystals, none a known magnet or with a U, 83 quadrupole couplings lay typically 10% from the measured ones, but small ones can be far off, and in four salts with nearly degenerate d orbitals Fe's Mössbauer splittings were mostly 1.6 to 3 times too large."}, "notes": ["The gradients are for atoms at rest. Vzz is the tensor's principal value of largest size. A coupling is the size of eQVzz/h, for the isotope's tabulated quadrupole moment Q (Stone, IAEA, INDC(NDS)-0833, 2021). A site's number counts its element's sites in the structure's order.", "The gradients are those of the magnetic state, whose order, uneven filling of the orbitals or slight distortion can give a site a gradient or an asymmetry that the structure's symmetry forbids. Where it makes a site's atoms differ, the largest is given. An NQR line leaves out the hyperfine field of that order, which would split it.", "The remaining notes are on the crystal's structure and ground state.", "r²SCAN can choose the wrong magnetic order, or give one to a crystal that really has none."], "caution": "Some of these results are doubtful; see the notes after them.", "values": {"sites": {"Sr": {"Vzz_1e21_V_per_m2": -3.37, "asymmetry": 0.47, "isotope": "87Sr", "quadrupole_coupling_size_MHz": 24.9, "highest_NQR_line_MHz": 4.07}, "Cu": {"Vzz_1e21_V_per_m2": -15.2, "asymmetry": 0.01, "Vzz_axis": "at 78° to its shortest bond (to O)", "isotope": "63Cu", "quadrupole_coupling_size_MHz": 80.9, "highest_NQR_line_MHz": 40.5}, "P1": {"Vzz_1e21_V_per_m2": 5.47, "asymmetry": 0.53}, "P2": {"Vzz_1e21_V_per_m2": 4.56, "asymmetry": 0.46}, "O1": {"Vzz_1e21_V_per_m2": 7.96, "asymmetry": 0.19, "isotope": "17O", "quadrupole_coupling_size_MHz": 4.93, "highest_NQR_line_MHz": 1.47}, "O2": {"Vzz_1e21_V_per_m2": 7.77, "asymmetry": 0.12, "isotope": "17O", "quadrupole_coupling_size_MHz": 4.81, "highest_NQR_line_MHz": 1.44}, "O3": {"Vzz_1e21_V_per_m2": 9.12, "asymmetry": 0.56, "isotope": "17O", "quadrupole_coupling_size_MHz": 5.64, "highest_NQR_line_MHz": 1.6}, "O4": {"Vzz_1e21_V_per_m2": 12.9, "asymmetry": 0.53, "isotope": "17O", "quadrupole_coupling_size_MHz": 7.99, "highest_NQR_line_MHz": 2.28}, "O5": {"Vzz_1e21_V_per_m2": 7.85, "asymmetry": 0.72, "isotope": "17O", "quadrupole_coupling_size_MHz": 4.86, "highest_NQR_line_MHz": 1.35}, "O6": {"Vzz_1e21_V_per_m2": 9.19, "asymmetry": 0.81, "isotope": "17O", "quadrupole_coupling_size_MHz": 5.69, "highest_NQR_line_MHz": 1.55}, "O7": {"Vzz_1e21_V_per_m2": 9.78, "asymmetry": 0.48, "isotope": "17O", "quadrupole_coupling_size_MHz": 6.05, "highest_NQR_line_MHz": 1.74}}}, "structure": {"cell": {"a": 5.417, "b": 8.116, "c": 13.504, "beta": 112.93}, "sites": [["Sr", "4e", 0.006, 0.1534, 0.218], ["Cu", "4e", 0.3241, 0.6451, 0.6137], ["P", "4e", 0.331, 0.1928, 0.0115], ["P", "4e", 0.404, 0.0377, 0.6597], ["O", "4e", 0.119, 0.1736, 0.9], ["O", "4e", 0.1757, 0.0606, 0.6957], ["O", "4e", 0.2747, 0.0939, 0.0978], ["O", "4e", 0.3165, 0.1166, 0.5424], ["O", "4e", 0.3381, 0.6253, 0.7663], ["O", "4e", 0.3793, 0.6628, 0.4778], ["O", "4e", 0.4784, 0.6401, 0.1504]], "relaxed_in": "r²SCAN", "starting_structure": "a measured one from the Crystallography Open Database"}, "ground_state": {"method": "r²SCAN", "program": "dft", "energy_above_hull_meV_per_atom": 0, "magnetic_order": "antiferromagnetic"}, "notes_on_the_results": {"notes": ["Among the atoms of Cu, Vzz lies along 2 different directions.", "By Löwdin's projections, Cu's d orbitals hold 9.26 electrons, and dxy + dx²−y² − (dxz + dyz)/2 − dz² is −0.65, with z along the axis of Vzz. These counts move charge from anions to cations, so they compare only between sites with like neighbours, and to about 0.03 electron. A positive imbalance makes Vzz more positive, but uneven p orbitals, which aren't counted, often outweigh it.", "Where the asymmetry is near 1, Vzz's sign and axis say little.", "The remaining notes are on the crystal's structure and ground state.", "Without a U, the gap in r²SCAN of a compound with moments on an open d shell can be several times too narrow."]}, "run_times": {"this_property": ["r²SCAN single point with electric field gradients (44 atoms, 72 k-points, spin-polarised): 88 s on 16 vCPUs (AMD EPYC).", "r²SCAN single point (44 atoms, 72 k-points, spin-polarised): 2.2 min on 16 vCPUs (AMD EPYC).", "Together these used 58 vCPU-minutes."]}}